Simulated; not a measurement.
{"formula": "RaMn2Sb2", "space_group": "I4/mmm", "property": "magnetocrystalline anisotropy and orbital moments", "method": {"name": "r²SCAN with spin–orbit coupling, in the projected form, by second variation", "program": "dft", "known_error": "On insulators with first-row d³ or high-spin d⁵ ions in our tests, it missed the measured anisotropy by up to 0.35 meV per magnetic atom. On eight of those in the DFT code, second variation missed by up to 0.13 meV, which was half of that crystal's measured value, and gave the wrong sign for one with a tiny anisotropy. r²SCAN has no unique form for spins that can tilt. On 60 random magnets with small cells, in the DFT code but with older PAW data and coarser k-meshes, the spin–orbit part in its multicollinear form, which we trust less, differed from the projected form's by a median of 21%, and had the other sign for 6. In the projected form, second variation came within 10% of self-consistent runs for 56 of the 58 of those that had both."}, "notes": ["In the calculated order, spins are opposed in all of the Mn–Mn pairs at 3.14 Å and in none at 4.44 Å. The real crystal's pattern can be another.", "With so heavy an element, second variation can be a third off a self-consistent result.", "The anisotropy is for 0 K, and includes the dipolar energy. We haven't tested the orbital moments against measurements.", "The remaining notes are on the crystal's structure and ground state.", "Nearly all the compounds of Ra from which the hull is built are copies of like elements' compounds, so a missing competing phase is likelier than usual.", "Without a U, the gap in r²SCAN+rVV10 of a compound with moments on an open d shell can be several times too narrow.", "r²SCAN+rVV10 can choose the wrong magnetic order, or give one to a crystal that really has none."], "caution": "Some of these results are doubtful; see the notes after them.", "values": {"anisotropy_constant_MJ_per_m3": 0.44, "anisotropy_energy_meV_per_magnetic_atom": 0.2, "easy_axis": "c", "direction_is_clear_of_the_known_error": false, "orbital_moments_μB": {"spins along c": {"Mn": 0.031}, "spins along a": {"Mn": 0.025}}}, "structure": {"cell": {"a": 4.445, "c": 14.51}, "sites": [["Ra", "2a", 0, 0, 0], ["Mn", "4d", 0, 0.5, 0.25], ["Sb", "4e", 0, 0, 0.361]], "relaxed_in": "r²SCAN+rVV10", "starting_structure": "a guess, made by putting other elements into another crystal's structure, with its cell estimated from like compounds, by learned potentials and a fit to DFT's volumes"}, "ground_state": {"method": "r²SCAN+rVV10", "program": "dft", "energy_above_hull_meV_per_atom": 0, "magnetic_order": "antiferromagnetic"}, "notes_on_the_results": {"notes": ["Spin–orbit coupling is added to the collinear state by second variation. In r²SCAN the spin moments within atomic spheres are Mn ±4.15 μB. Without spin–orbit coupling, and on a rough k-mesh, the gap is about 0.6 eV.", "The easy axis comes out as c. Spins at right angles to it, along a, cost 0.198 meV per magnetic atom more, so K = 0.44 MJ/m³, to within about 0.01 from the k-points and their smearing. In our tests on insulators semilocal functionals have missed by as much as this K, so which direction is easiest is in some doubt.", "In meV per magnetic atom, the energy along a less that along c is made of +0.137 from spin–orbit coupling in second variation and +0.061 from the dipolar fields between the atoms (without a sample's shape). Half the change in each element's spin–orbit energy is Ra −0.055, Mn +0.080, Sb +0.113. That splits what two elements cause together equally between them, and would add up to the first part if second order were exact.", "Orbital moments are means over a site's atoms, projected on orthogonalised (Löwdin) atomic orbitals, in second variation, and positive where parallel to the atom's spin.", "The dipolar part is summed over the spin density of the run without spin–orbit coupling. It leaves out each atom's field on itself, taking an atom to be all the points that lie nearest to it. With touching spheres as the atoms, it would be +0.062 meV per magnetic atom, in place of +0.061.", "In its projected form, r²SCAN sees the spin density only along the direction that is being tested, so a tilt of the spins away from that direction has no exchange field.", "The finest k-mesh has 3,969 points, with a smearing of 0.05 eV. The directions are compared by their free energies at that smearing. The PAW data and the cutoff, of 528 eV, are the defaults of the DFT code."]}, "run_times": {"this_property": ["r²SCAN single point (5 atoms, 147 k-points, spin-polarised): 15 s on 4 vCPUs (Intel Xeon).", "NumPy and SciPy, dipolar sum over the spin density: 4 s on 4 vCPUs (Intel Xeon).", "r²SCAN single point with force-theorem magnetic anisotropy, continued from the converged state, 2 runs (5 atoms, 147 k-points, spin-polarised): 99 s (1,176-point k-mesh for the non-self-consistent bands) and 2.7 min (3,969-point k-mesh for the non-self-consistent bands) on 4 vCPUs (Intel Xeon).", "Together these used 19 vCPU-minutes."]}}